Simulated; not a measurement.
{"formula": "GeMoTe6", "space_group": "C2/m", "property": "magnetic ground state among collinear orders", "method": {"name": "r²SCAN+rVV10", "program": "dft", "known_error": "On metals with no moment on V to Ni or in an f shell in our tests, it told rightly whether a magnet has a net moment or is an antiferromagnet in 4 of 7, gave moments to 7 of 18 that have no magnetic order, and made weak magnets' moments several times too large. Its competing phases and elements may have used any of our builds. Put on one zero, their energies agreed within 0.13 meV per atom in nine of ten, but about one magnetic run in fifty ended in another state."}, "notes": ["The moments are spins alone, and a site's is that within a sphere whose radius is about 0.4 of its atom's shortest bond.", "The values with spin–orbit coupling rest on a further run, with no atom moved and the spins started along c. All the others leave it out.", "The polarisation is averaged over about 0.1 eV.", "r²SCAN+rVV10 can give a metal moments that are too large, or that the real one lacks, and can choose the wrong order."], "caution": "Some of these results are doubtful; see the notes after them.", "values": {"magnetic_order": "ferromagnetic", "kind_of_order_is_decided_in_this_method": false, "net_moment_μB_per_formula_unit": 1.05, "magnetisation_T": 0.053, "site_moments_μB": {"Mo": 0.9}, "spin_polarisation_at_fermi_level_percent": 5, "with_spin_orbit": {"sizes_of_spin_moments_μB": {"Mo": 0.9}, "net_spin_moment_μB_per_formula_unit": 1.08}, "without_it_on_the_same_k_points": {"sizes_of_spin_moments_μB": {"Mo": 0.91}, "net_spin_moment_μB_per_formula_unit": 1.11}, "list_of_orders": [{"order": "spins opposed in none of the Mo–Mo pairs at 3.92 Å, all at 7.25 Å, all at 8.56 Å and none at 9.47 Å", "energy_meV_per_magnetic_atom": -2.0}, {"order": "spins opposed in none of the Mo–Mo pairs at 3.92 Å, none at 7.25 Å, all at 8.56 Å and all at 9.47 Å", "energy_meV_per_magnetic_atom": -1.6}, {"order": "spins opposed in none of the Mo–Mo pairs at 3.92 Å, all at 7.25 Å, all at 8.56 Å and all at 9.47 Å", "energy_meV_per_magnetic_atom": -1.4}, {"order": "spins opposed in none of the Mo–Mo pairs at 3.92 Å, none at 7.25 Å, none at 8.56 Å and all at 9.47 Å", "energy_meV_per_magnetic_atom": -1.3}, {"order": "parallel spins", "energy_meV_per_magnetic_atom": 0}, {"order": "spins opposed in all of the Mo–Mo pairs at 3.92 Å, half at 7.25 Å, half at 8.56 Å and none at 9.47 Å", "energy_meV_per_magnetic_atom": 38}]}, "structure": {"cell": {"a": 13.926, "b": 3.925, "c": 17.656, "beta": 107.09}, "sites": [["Ge", "4i", 0.2197, 0, 0.4072], ["Mo", "4i", 0.2265, 0, 0.2594], ["Te", "4i", 0.0772, 0, 0.1119], ["Te", "4i", 0.1323, 0, 0.6507], ["Te", "4i", 0.188, 0, 0.8198], ["Te", "4i", 0.3321, 0, 0.9814], ["Te", "4i", 0.3822, 0, 0.5433], ["Te", "4i", 0.4188, 0, 0.7438]], "relaxed_in": "r²SCAN+rVV10", "starting_structure": "a calculated one from the Open Quantum Materials Database"}, "ground_state": {"method": "r²SCAN+rVV10", "program": "dft", "energy_above_hull_meV_per_atom": 67}, "notes_on_the_results": {"notes": ["By their coarse meshes of k-points, the list's energies can be several meV off.", "The magnetic order is undecided, since the lowest states are too close to rank with confidence. One of them has opposed spins and no net moment, and the values are for another.", "This is the lowest state found from 12 collinear starts. The list's distances and energies, per Mo, are from rougher runs with fewer k-points, on the structure relaxed from parallel spins. The differences below zero are too small for those runs to tell, and the lowest had no final run. The list leaves out further states, from −0.9 up."]}}